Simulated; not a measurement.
{"formula": "LiBeH3", "space_group": "P-1", "property": "orbital make-up of the electronic states", "method": {"name": "r²SCAN, with Löwdin's projections of the states", "program": "our DFT code", "known_error": "In our tests on 61 crystals, our DFT code and VASP agreed within 0.05 eV on a centre and 1 point on a share nine times in ten, but another choice of orbitals often changes a share by 10 to 60% of itself, and typically moves a centre by 0.1 eV, or by 0.3 for an early metal's d and 0.7 for a metal's p."}, "notes": ["Our DFT code projects the states on free atoms' orbitals, made orthogonal by Löwdin's method, and our own script averages over energy, so counts and shares are approximate.", "A shell's centre is the mean energy of the middle 80% of its filled states, over all its element's atoms, and its marks are the means around their 10% and 90% points. Its count includes its share of the bonds, so a formally empty shell has one too.", "Energies are from the valence-band top, and states are counted down to −12 eV. A shell may have gaps between its marks, so its centre is a mean and needn't be a level. Weight in a distant band can pull a mark far out, and the centre too.", "The shares of the highest filled and the lowest empty state are means over any states that are degenerate with them. Those within 0.3 eV can differ, since a flatter band nearby can outweigh that state.", "The remaining notes are on the crystal's structure and ground state.", "The gap in r²SCAN is typically 20 to 30% too narrow, by our tests."], "caution": "Some of these results are doubtful; see the notes after them.", "values": {"filled_shells": {"H 1s": {"electrons_per_atom": 1.2, "centre_eV": -2.06, "lower_mark_eV": -5.1, "upper_mark_eV": -0.5}}, "shares_within_0.3_eV_of_the_valence_band_top_percent": {"H 1s": 67, "the rest": 33}, "shares_within_0.3_eV_of_the_conduction_band_bottom_percent": {"H 1s": 19, "the rest": 81}, "shares_of_the_highest_filled_state_percent": {"H 1s": 68, "the rest": 32}, "shares_of_the_lowest_empty_state_percent": {"H 1s": 23, "the rest": 77}}, "structure": {"cell": {"a": 6.037, "b": 6.163, "c": 6.802, "alpha": 103.87, "beta": 97.1, "gamma": 90.35}, "sites": [["Li", "2i", 0.0116, 0.2516, 0.0056], ["Li", "2i", 0.2418, 0.9318, 0.6874], ["Li", "2i", 0.2538, 0.4254, 0.7023], ["Be", "2i", 0.2253, 0.1166, 0.317], ["Be", "2i", 0.2285, 0.548, 0.3249], ["Be", "2i", 0.4361, 0.7814, 0.125], ["H", "2i", 0.0262, 0.0363, 0.186], ["H", "2i", 0.0284, 0.5639, 0.1964], ["H", "2i", 0.2043, 0.1345, 0.5213], ["H", "2i", 0.2237, 0.6337, 0.5355], ["H", "2i", 0.2928, 0.7292, 0.9373], ["H", "2i", 0.2894, 0.3202, 0.2708], ["H", "2i", 0.33, 0.2231, 0.8889], ["H", "2i", 0.4223, 0.6343, 0.2608], ["H", "2i", 0.4227, 0.0018, 0.2569]], "relaxed_in": "r²SCAN", "starting_structure": "a calculated one from the Alexandria database"}, "ground_state": {"method": "r²SCAN", "program": "our DFT code", "energy_above_hull_meV_per_atom": 1, "magnetic_order": "none"}, "notes_on_the_results": {"notes": ["The rest of the states lies in shells that aren't named, such as most elements' outer s, or in no orbital, as between the atoms. At the conduction-band bottom it is so large that the named shells are a poor description. Most metals' empty p shells aren't projected on, so their neighbours' counts and shares take in part of that weight."]}, "run_times": {"this_property": ["Our DFT code, r²SCAN single point with density of states (30 atoms, 100 k-points, 900-point k-mesh for the density of states): 31 s on 16 vCPUs (Intel Xeon)."]}}